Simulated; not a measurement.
{"formula": "BaPt2Si2", "space_group": "Fddd", "property": "orbital make-up of the electronic states", "method": {"name": "r²SCAN, with Löwdin's projections of the states", "program": "our DFT code", "known_error": "In our tests on 61 crystals, our DFT code and VASP agreed within 0.05 eV on a centre and 1 point on a share nine times in ten, but another choice of orbitals often changes a share by 10 to 60% of itself, and typically moves a centre by 0.1 eV, or by 0.3 for an early metal's d and 0.7 for a metal's p."}, "notes": ["Our DFT code projects the states on free atoms' orbitals, made orthogonal by Löwdin's method, and our own script averages over energy, so counts and shares are approximate.", "A shell's centre is the mean energy of the middle 80% of its filled states, over all its element's atoms, and its marks are the means around their 10% and 90% points. Its count includes its share of the bonds, so a formally empty shell has one too.", "Energies are from the Fermi level, and states are counted down to −12 eV, or −17 for Ba 5p and Si 3p. A shell may have gaps between its marks, so its centre is a mean and needn't be a level. Weight in a distant band can pull a mark far out, and the centre too.", "Densities of states are of both spins, and are converged to about 5%, except beside narrow peaks and in dips. Those at the Fermi level are averaged over about 0.1 eV, so beside a steep edge they take in its tail.", "The rest of the states lies in shells that aren't named, such as most elements' outer s, or in no orbital, as between the atoms. Most metals' empty p shells aren't projected on, so their neighbours' counts and shares take in part of that weight.", "The empty d shell of Ba is projected on for the shares, and not for the counts.", "The d shell of Ba is wide enough to take in part of the neighbours' states, so its weight at the Fermi level can be too high.", "These states are calculated without spin–orbit coupling, which would split Ba 5p and Pt 5d."], "caution": "The crystal's structure or ground state is in some doubt; see the notes after the results.", "structure": {"origin_choice": 2, "cell": {"a": 6.933, "b": 11.048, "c": 11.443}, "sites": [["Ba", "8a", 0.125, 0.125, 0.125], ["Pt", "16f", 0.125, 0.4909, 0.125], ["Si", "16g", 0.125, 0.125, 0.4557]], "relaxed_in": "r²SCAN", "starting_structure": "a calculated one from the Open Quantum Materials Database"}, "values": {"filled_shells": {"Ba 5p": {"electrons_per_atom": 6.0, "centre_eV": -13.69, "lower_mark_eV": -13.9, "upper_mark_eV": -13.0}, "Pt 5d": {"electrons_per_atom": 9.0, "centre_eV": -4.35, "lower_mark_eV": -6.4, "upper_mark_eV": -2.4}, "Si 3p": {"electrons_per_atom": 3.0, "centre_eV": -3.84, "lower_mark_eV": -7.0, "upper_mark_eV": -0.6}}, "states_at_the_fermi_level_per_eV_per_atom": 0.49, "mean_states_per_eV_per_atom_in_ranges_from_the_fermi_level": {"−1.5 to 0 eV": 0.39, "−0.3 to 0 eV": 0.45, "0 to 0.3 eV": 0.5, "0 to 1.5 eV": 0.42}, "shares_at_the_fermi_level_percent": {"Si 3p": 36, "Pt 5d": 24, "Ba 5d": 24, "the rest": 16}, "states_at_the_fermi_level_per_eV_per_atom_of_its_element": {"Ba 5d": 0.59, "Pt 5d": 0.3, "Si 3p": 0.44}}, "ground_state": {"method": "r²SCAN", "program": "our DFT code", "energy_above_hull_meV_per_atom": 81, "magnetic_order": "none"}, "notes_on_the_results": {"notes": ["Within 1.5 eV of the Fermi level the density of states, per eV and atom and averaged over about 0.1 eV, is highest (0.53) at −0.85 eV. Within 1.5 eV of the Fermi level it is lowest (0.29) at −1.35 eV.", "The remaining notes are on the crystal's structure and ground state.", "The crystal lies 81 meV per atom above another structure of this formula, one built by analogy with a form of BaRu₂Ge₂, in space group C2/c."]}, "run_times": {"this_property": ["Our DFT code, r²SCAN single point with density of states, 2 runs (10 atoms, 7×7×7 k-mesh, 13×13×13 k-mesh for the density of states): 27 to 30 s each on 16 vCPUs (AMD EPYC).", "Of these, the runs added for the analysis of the shells (methods run: r²SCAN) used 7.2 vCPU-minutes.", "Of these, the runs added for the analysis of the Fermi level (methods run: r²SCAN) used 8.0 vCPU-minutes.", "A calculation may also rest on runs that weren't added for it."]}}